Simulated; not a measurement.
{"formula": "CoSe2", "space_group": "Pa-3", "property": "sound speeds, the Debye temperature, and rough estimates of the thermal conductivity", "method": {"name": "Christoffel's equation for sound, starting from the crystal as relaxed in revPBE", "program": "dft", "run_in": "revPBE", "by_quantity": ["Debye temperature, longitudinal speed of sound, transverse speed of sound: revPBE, from the elastic constants"], "in_general": "The elastic constants, from strained cells in the ground state's own method, give the speeds and the Debye temperature. Cahill's model gives the conductivity of a glass, and Slack's formula a rough one for the crystal, with no scattering calculated and the anharmonicity guessed from Poisson's ratio. In our test on 51 measured crystals, with r²SCAN's elastic constants, Slack's was typically off by a factor of 2.6, either way. The ground state's own program gives the stresses. Our own scripts fit the elastic constants to them, and apply the published formulas.", "caveats": ["The ground state's runs didn't search the filling of the open d or f shell, so a state of lower energy, perhaps with a gap, may have been missed."]}, "structure": {"cell": {"a": 5.897}, "sites": [["Co", "4a", 0, 0, 0], ["Se", "8c", 0.376, 0.376, 0.376]], "relaxed_in": "revPBE", "starting_structure": "a measured one from the Crystallography Open Database"}, "values": {"longitudinal_sound_speed_of_a_polycrystal_in_km/s": 4.88, "shear_sound_speed_of_a_polycrystal_in_km/s": 2.87, "Debye_mean_of_the_sound_speeds_in_km/s": 3.18, "highest_sound_speed_in_any_direction_in_km/s": 4.98, "lowest_sound_speed_in_any_direction_in_km/s": 2.79, "acoustic_impedance_of_a_polycrystal_in_MRayl": 34.3, "Debye_temperature_from_the_elastic_constants_in_K": 368, "least_lattice_thermal_conductivity_at_300_K_by_Cahill's_model_in_W/(m_K)": 0.81, "lattice_thermal_conductivity_at_300_K_by_Slack's_formula_in_W/(m_K)": null}, "notes_on_the_results": {"notes": ["Sound, from the elastic constants by the DFT code's revPBE: in a polycrystal 4.88 km/s lengthwise and 2.87 in shear, from a bulk modulus of 90.0 GPa, a shear modulus of 58.0 GPa and a density of 7.03 g/cm³. Its acoustic impedance is 34.3 MRayl.", "The three waves' speeds in km/s are 4.98, 2.79 and 2.79 along a. Over all directions they range from 2.79 to 4.98.", "Debye temperature: 368 K, from a mean speed of 3.18 km/s, which is over the single crystal's directions and weights the slowest waves most.", "Cahill's model gives 0.81 W/(m K) at 300 K for the conductivity that its lattice would have as a glass, which is roughly the least that it could have.", "In revPBE it is a metal, whose electrons carry and scatter heat, so Slack's estimate is left out."]}, "run_times": {"this_calculation": ["revPBE relaxation in a fixed cell for the elastic constants, 3 runs (12 atoms, 12×12×12 k-mesh, spin-polarised): from 54 s (3 steps) to 16 min (4 steps) on 16 vCPUs, summing to 25 min."]}}